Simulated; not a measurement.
{"formula": "Co2GeF8", "space_group": "P-1", "property": "effective masses", "method": {"name": "r²SCAN+U without spin–orbit coupling or phonons, as the bare bands' conductivity masses, averaged over each edge's carriers at 300 K", "program": "The DFT code and BoltzTraP2 26.3.1"}, "notes": ["A carrier's mass is the harmonic mean over directions.", "The distance to the next band is the least at one k-point, among the states within 0.1 eV of the edge.", "The moments are held in their order, which a real crystal may have lost at 300 K. Another order, even of nearly the same energy, can halve or double a heavy mass.", "Values are capped at 50 mₑ. A heavier mass is only rough, and the interpolation's noise can make it far too light.", "These masses can depend strongly on the U, and with the same U two codes differed by a quarter in one of our tests. Real carriers in such a crystal may hop as small polarons, which are left out.", "The remaining notes are on the crystal's structure and ground state.", "The crystal's structure is within 0.1 Å of space group C2/m.", "In our tests on five chlorides and bromides, the gap in r²SCAN with a U was up to 1.5 eV too narrow. We have tested no fluoride, whose gap may be several eV too narrow.", "r²SCAN+U can choose the wrong magnetic order, or give one to a crystal that really has none.", "With a U, an order of the d orbitals can distort a crystal far more than it really does."], "caution": "Some of these results are doubtful; see the notes after them.", "values": {"electron_mass_mₑ": "over 50", "electron_masses_by_direction_mₑ": {"at 4° from c": "over 50", "at 23° from [110]": "over 50", "at 10° from [1−10]": "over 50"}, "electron_density_of_states_mass_mₑ": 34, "effective_density_of_conduction_states_at_300_K_per_cm3": 5e+21, "distance_to_the_next_conduction_band_of_its_spin_eV": 0.02, "hole_mass_mₑ": "over 50", "hole_masses_by_direction_mₑ": {"at 9° from [111]": 38, "at 15° from [11−1]": "over 50", "at 10° from [1−10]": "over 50"}, "hole_density_of_states_mass_mₑ": 25, "effective_density_of_valence_states_at_300_K_per_cm3": 3e+21, "distance_to_the_next_valence_band_of_its_spin_eV": 0.03}, "structure": {"cell": {"a": 4.255, "b": 5.566, "c": 5.596, "alpha": 73.04, "beta": 88.71, "gamma": 88.12}, "sites": [["Co", "2i", 0.2553, 0.3744, 0.3792], ["Ge", "1a", 0, 0, 0], ["F", "2i", 0.2205, 0.0938, 0.7097], ["F", "2i", 0.2275, 0.7107, 0.0979], ["F", "2i", 0.2562, 0.6003, 0.604], ["F", "2i", 0.2591, 0.1576, 0.1504]], "relaxed_in": "r²SCAN+U (U = 2.3 eV on Co)", "starting_structure": "a calculated one from the Alexandria database"}, "ground_state": {"method": "r²SCAN+U", "program": "dft", "energy_above_hull_meV_per_atom": 68, "magnetic_order": "antiferromagnetic"}, "notes_on_the_results": {"notes": ["Electrons: 210 mₑ at 4° from c, 570 at 23° from [110] and 1000 at 10° from [1−10], with a harmonic mean of 400. Their density-of-states mass, with all bands and valleys, is 34.3 mₑ. At the edge's own wavevector, the next band of its spin lies 0.08 eV higher. Among the states within 0.1 eV of the edge, that vertical distance falls to about 0.02 eV.", "Holes: 37.8 mₑ at 9° from [111], 80 at 15° from [11−1] and 220 at 10° from [1−10], with a harmonic mean of 69. Their density-of-states mass, with all bands and valleys, is 24.5 mₑ. At the edge's own wavevector, the next band of its spin lies 0.13 eV lower. Among the states within 0.1 eV of the edge, that vertical distance falls to about 0.03 eV.", "HSE06 puts a band edge in another valley, so the masses may differ from these.", "The magnetic cell is twice as large as the crystal's primitive cell. That folds the bands, so the next band can be the same one, brought from another wavevector.", "The remaining notes are on the crystal's structure and ground state.", "The crystal's relaxation began in space group C2/m with 11 atoms in the primitive cell, and didn't keep that symmetry."], "on_the_method": {"known_error": "We have no test on magnets or on bands as narrow as its electrons' and holes', whose masses depend strongly on the functional and the U, and whose real carriers often hop as small polarons."}}, "run_times": {"this_property": ["r²SCAN+U single point with band energies, 5 runs (22 atoms, 168 k-points, spin-polarised): from 33 s (bands at 90 k-points) to 78 s (bands at 320 k-points) on 16 vCPUs (AMD EPYC), summing to 4.3 min.", "BoltzTraP2, band interpolation and Boltzmann transport (22 atoms, 14 bands, 318 irreducible k-points): 14 s on 4 vCPUs (AMD EPYC).", "Together these used 70 vCPU-minutes."]}}